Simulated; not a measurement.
{"formula": "CsRbK2Sb2O5", "space_group": "Cm", "property": "relaxed structure and formation energy", "method": {"name": "r²SCAN", "program": "dft", "known_error": "On oxides and halides in our tests, it missed measured formation enthalpies by 0.07 eV per atom and volumes by 1% on average. Its competing phases and elements may have used any of our builds. Put on one zero, their energies agreed within 0.13 meV per atom in nine of ten, but about one magnetic run in fifty ended in another state."}, "notes": ["A learned potential took the relaxation's first steps, and DFT finished it. No distortion of lower symmetry was looked for, except any that an order of spins or orbitals brings, so the crystal may be unstable against one.", "The values with spin–orbit coupling rest on a further run, with no atom moved. All the others leave it out.", "The hull is built from a list of measured and predicted phases of these elements, in the same method. Most of those were relaxed by a learned potential and then loosely by DFT, which in a few left the potential's cell as it was.", "A label such as K1 counts that element's sites, in the structure's order.", "Our list of phases has no other structure of this formula, so none was compared.", "The gap in r²SCAN is typically 20 to 30% too narrow, by our tests."], "values": {"formation_energy_eV_per_atom": -1.648, "energy_above_hull_meV_per_atom": 18, "cohesive_energy_eV_per_atom": 3.69, "band_gap_eV": 3.32, "gap_is_direct": false, "least_direct_gap_eV": 3.33, "density_g_per_cm3": 4.01, "volume_Å3_per_atom": 23.36, "magnetic_order": "none", "formation_energy_with_spin_orbit_eV_per_atom": -1.643, "band_gap_with_spin_orbit_eV": 3.28, "least_direct_gap_with_spin_orbit_eV": 3.32, "dimensions_of_bonding": 3, "is_polar": true, "nearest_neighbours_Å": {"Sb–O": 1.91, "K–O": 2.63, "Rb–O": 2.91, "Cs–O": 3.05}, "neighbours": {"Cs": "6 O (2 at 3.05, 2 at 3.15 and 2 at 3.39 Å)", "Rb": "6 O (2 at 2.91, 2 at 3.01 and 2 at 3.10 Å)", "K1": "7 O at 2.77 to 3.27 Å", "K2": "4 O (2 at 2.63 and 2 at 2.70 Å) [KO₄ square]", "Sb1 and Sb2": "3 O at 1.91 to 2.03 Å [SbO₃ trigonal pyramid]", "O1": "2 Sb at 2.02 and 2.03 Å (140° apart), 1 K at 2.77 Å and 2 Cs at 3.39 Å", "O2": "1 Sb at 1.91 Å, 2 K at 2.63 and 3.04 Å, 2 Rb at 3.01 and 3.10 Å and 1 Cs at 3.05 Å", "O3": "1 Sb at 1.91 Å, 3 K (1 at 2.70, 1 at 2.84 and 1 at 3.27 Å), 1 Rb at 2.91 Å and 1 Cs at 3.15 Å"}, "shortest_distances_of_other_pairs_Å": {"K–Sb": 3.49, "Rb–K": 3.68, "Rb–Sb": 3.68, "K–K": 3.69, "Cs–Sb": 3.75, "Sb–Sb": 3.8, "Cs–K": 3.82}, "lowest_mixture_of_other_formulas": [{"formula": "K4Sb2O5", "space_group": "Pnma", "share_of_atoms": 0.5, "formation_energy_eV_per_atom": -1.679, "structure_is_from": "the Materials Project"}, {"formula": "Rb4Sb2O5", "space_group": "Pnma", "share_of_atoms": 0.25, "formation_energy_eV_per_atom": -1.651, "structure_is_from": "the Materials Project"}, {"formula": "Cs4Sb2O5", "space_group": "Pnma", "share_of_atoms": 0.25, "formation_energy_eV_per_atom": -1.652, "structure_is_by_analogy": true}], "energy_above_that_mixture_meV_per_atom": 18}, "structure": {"cell": {"a": 10.057, "b": 6.654, "c": 7.76, "beta": 98.2}, "sites": [["Cs", "2a", 0, 0, 0], ["Rb", "2a", 0.3271, 0, 0.3627], ["K", "2a", 0.6603, 0, 0.6504], ["K", "2a", 0.9942, 0, 0.5064], ["Sb", "2a", 0.3595, 0, 0.8407], ["Sb", "2a", 0.6577, 0, 0.2005], ["O", "2a", 0.5526, 0, 0.959], ["O", "4b", 0.0789, 0.2804, 0.3083], ["O", "4b", 0.3764, 0.2221, 0.6888]], "relaxed_in": "r²SCAN", "before_relaxation": {"source": "a calculated one from the Open Quantum Materials Database", "space_group": "Cm", "cell": {"a": 9.993, "b": 6.635, "c": 7.734, "beta": 96.97}, "sites": [["Cs", "2a", 0, 0, 0], ["Rb", "2a", 0.3314, 0, 0.3602], ["K", "2a", 0.6609, 0, 0.6469], ["K", "2a", 0.9999, 0, 0.5103], ["Sb", "2a", 0.3533, 0, 0.8403], ["Sb", "2a", 0.6622, 0, 0.1927], ["O", "2a", 0.549, 0, 0.9553], ["O", "4b", 0.0864, 0.2768, 0.3086], ["O", "4b", 0.3711, 0.2255, 0.6864]]}}, "notes_on_the_results": {"notes": ["Through its 3 O, each Sb shares a corner with 1 Sb (Sb–O–Sb 140°). That count leaves out Cs, Rb and K.", "The formation energy is relative to bcc Cs, bcc Rb, bcc K, rhombohedral Sb and O₂ molecules.", "No moments survive from a start with parallel spins.", "The band gap is indirect, from Γ to a point near k = (0, 0.25, 0.5). The least direct gap lies at Γ. Here k is in the reciprocal axes of the conventional cell."]}, "run_times": {"relaxation_and_ground_state": ["The learned potential PET-MAD, first guess at the structure, which DFT may not use (11 atoms): 13 s on 4 vCPUs (AMD EPYC).", "r²SCAN single point, 3 runs (11 atoms): from 14 s (30 k-points) to 35 s (144 k-points) on 4 vCPUs (Intel Xeon), summing to 67 s.", "r²SCAN relaxation (11 atoms, 36 k-points, 5 steps): 17 s on 4 vCPUs (Intel Xeon).", "r²SCAN single point with band energies (11 atoms, 36 k-points, bands at 77 k-points): 14 s on 16 vCPUs (Intel Xeon).", "r²SCAN single point with band energies (11 atoms, 36 k-points, bands at 20 k-points): 19 s on 4 vCPUs (Intel Xeon).", "r²SCAN+SOC single point with band energies (11 atoms, 30 k-points, bands at 11 k-points): 11 s on 16 vCPUs (Intel Xeon).", "Together these used 14 vCPU-minutes."]}}